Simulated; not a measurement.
{"formula": "SrCaCu2Sb2", "space_group": "P-3m1", "property": "Bader charges", "method": {"name": "r²SCAN, with Bader's analysis of the density", "program": "our DFT code", "known_error": "In our tests on over 100 crystals, our DFT code's and VASP's mean charges of an element differed by 0.01 e in the median, and by about 0.3 e at most, in perchlorates, where our DFT code's match a calculation with all the electrons."}, "notes": ["A Bader charge is not an oxidation state: in a salt it's usually smaller, and in an alloy it also counts how the atoms share the space.", "Our own script averages the atoms' charges, and gives any maximum of the density on a bond between two like atoms of a non-metal or metalloid to those atoms.", "Electrons between the atoms, as in an electride, count as an atom's unless the density has a maximum there.", "The values leave out spin–orbit coupling."], "caution": "The crystal's structure or ground state is in some doubt; see the notes after the results.", "values": {"mean_charges_e": {"Sr": 1.42, "Ca": 1.43, "Cu": -0.27, "Sb": -1.16}, "mean_basin_volumes_Å3": {"Sr": 19.9, "Ca": 14.4, "Cu": 19.7, "Sb": 37.1}}, "structure": {"cell": {"a": 4.473, "c": 8.546}, "sites": [["Sr", "1a", 0, 0, 0], ["Ca", "1b", 0, 0, 0.5], ["Cu", "2d", "1/3", "2/3", 0.2691], ["Sb", "2d", "1/3", "2/3", 0.7389]], "relaxed_in": "r²SCAN", "starting_structure": "a calculated one from the Open Quantum Materials Database"}, "ground_state": {"method": "r²SCAN", "program": "our DFT code", "energy_above_hull_meV_per_atom": 0, "magnetic_order": "none"}, "notes_on_the_results": {"notes": ["The remaining notes are on the crystal's structure and ground state.", "The ground state's bands, in r²SCAN, touch or overlap only slightly, and that functional can close a real gap.", "Spin–orbit coupling takes the ground state's density of states at the Fermi level from 0.02 to 0.09 per eV per atom."]}, "run_times": {"this_property": ["Our DFT code, r²SCAN single point with Bader charges (6 atoms, 726 k-points): 14 s on 4 vCPUs (AMD EPYC)."]}}